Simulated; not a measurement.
{"formula": "Tl3Pb2USe6", "space_group": "C2/m", "property": "magnetic ordering temperature, exchange couplings and magnons", "method": {"name": "r²SCAN+rVV10 fit to collinear orders' energies, with a classical Monte Carlo", "program": "The DFT code and UppASD 6.0.2", "known_error": "Our tests had too few crystals with such spins to give its error."}, "notes": ["The couplings are from the energies of collinear orders, with the relaxed crystal held. 10 runs were made, in cells of up to 24 atoms. The k-meshes have 12 to 18 points.", "The Curie–Weiss temperature is much rougher than an ordering temperature, and can have the wrong sign where couplings compete.", "With the same couplings, quantum spins S would have mean-field and Curie–Weiss temperatures (S + 1)/S times as large as these classical ones.", "The remaining notes are on the crystal's structure and ground state.", "A partly filled 5f shell has several states in r²SCAN, and a calculation can end in one that is up to 0.1 eV per atom above the lowest, with another gap and another ranking of the magnetic orders.", "The ground state's moments on uranium are the spins alone, without the orbital moments that spin–orbit coupling brings. The real moments on uranium, and their order, may be quite different, or they may vanish.", "r²SCAN puts the filled 5f levels of uranium too high and the empty ones too low, so the real gap may be much wider than r²SCAN's.", "With spin–orbit coupling a gap in r²SCAN+rVV10 is usually too narrow, so it needn't be nearer the real one than the gap without.", "r²SCAN+rVV10 can choose the wrong magnetic order, or give one to a crystal that really has none."], "caution": "Some of these results are doubtful; see the notes after them.", "structure": {"cell": {"a": 7.505, "b": 12.849, "c": 7.85, "beta": 108.04}, "sites": [["Tl", "2a", 0, 0, 0], ["Tl", "4g", 0, 0.3273, 0], ["Pb", "4h", 0, 0.1656, 0.5], ["U", "2d", 0, 0.5, 0.5], ["Se", "4i", 0.2721, 0, 0.7218], ["Se", "8j", 0.2215, 0.3479, 0.7107]], "relaxed_in": "r²SCAN+rVV10", "starting_structure": "a calculated one from the Alexandria database"}, "values": {"neel_temperature_K": null}, "ground_state": {"method": "r²SCAN+rVV10", "program": "dft", "energy_above_hull_meV_per_atom": 0, "magnetic_order": "antiferromagnetic"}, "notes_on_the_results": {"notes": ["The fit is too poor for any of the figures below to be given as a value. Such a misfit comes from couplings of more than two spins, from orbitals that are filled differently in different orders, or from longer couplings than could be fitted.", "They are fitted to E = −Σ J e·e over pairs of unit vectors, so a positive J favours parallel spins. There are 4 couplings, out to 9.0 Å, which take in those of longer bonds. Of the couplings, 3 are too small to tell from none, and taken as none. The fit misses the energies by 1.8 meV per spin, where those energies span 7.8 meV per spin. The spins are U 1.0 μB, as their shares of the net moment when all are parallel. Spin–orbit coupling is left out, and the functional describes the f moments of U badly, so what follows may be far from the truth.", "The chief couplings in meV, each with the first atom's number of such neighbours and how their spins lie: U–U −2.58 (2 at 9.03 Å, opposed).", "All of one atom's couplings add up to: U +5.16 meV. In such a sum each counts as positive where it favours this order. In the model, parallel spins lie 5.2 meV per spin above this order, with the structure held.", "In the model this order is stable against every small turn, so no spiral, canting or other order lies lower.", "In a classical Monte Carlo (UppASD) it orders at 0.68 K, against 20 K in mean field. Its couplings of over a twentieth of the strongest join the spins only into chains. The Monte Carlo's figure then rests on what little holds the order together, and on the shape of the sample that was simulated, so it isn't given as a value. Whether and where the real crystal orders would also depend on quantum fluctuations and on the anisotropy, which is left out. The Curie–Weiss temperature is −20 K for these classical spins.", "Magnons, by UppASD's linear spin-wave theory without anisotropy: their band is 10 meV wide, and long waves travel at 14 km/s in the fastest direction. The long waves' speed in the slowest direction couldn't be settled. But the long waves depend too much on distant couplings for that to be given as a value.", "The remaining notes are on the crystal's structure and ground state.", "The ground state's band edges weren't searched for again with spin–orbit coupling, so its gap with that may be too wide."]}, "run_times": {"this_property": ["r²SCAN+rVV10 single point, 10 runs (24 atoms, spin-polarised): from 9 s (12 k-points) to 28 s (18 k-points) on 16 vCPUs, summing to 3.1 min.", "UppASD, classical Heisenberg Monte Carlo temperature scan with the model's ground state and spin waves (2 spins and 2 couplings per cell, supercells of some thousands of spins): 17 s on 16 vCPUs (Intel Xeon).", "Together these used 54 vCPU-minutes."]}}